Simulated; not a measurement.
{"formula": "Cs2BaPb2S4", "space_group": "C2/m", "property": "spin–orbit splittings at the band edges", "method": {"name": "r²SCAN with spin–orbit coupling", "program": "dft", "known_error": "In our tests on 11 semiconductors with no atom heavier than tellurium, r²SCAN's split-off energies were typically 5% under the measured ones (in Carrier and Wei, arXiv:cond-mat/0403409), while its gaps are usually too narrow, and its spin splittings have had only one test against measurement (Sakano et al., arXiv:1205.3005)."}, "notes": ["The bands, and so the gap, were made self-consistent with spin–orbit coupling, with no atom moved.", "The crystal has an inversion, which with time reversal keeps every level twofold, so no band's spins are split.", "Coordinates of k are in the reciprocal axes of the conventional cell.", "The remaining notes are on the crystal's structure and ground state.", "With spin–orbit coupling a gap in r²SCAN+rVV10 is usually too narrow, so it needn't be nearer the real one than the gap without."], "caution": "The crystal's structure or ground state is in some doubt; see the notes after the results.", "structure": {"cell": {"a": 18.844, "b": 4.243, "c": 8.77, "beta": 118.4}, "sites": [["Cs", "4i", 0.1176, 0, 0.544], ["Ba", "2a", 0, 0, 0], ["Pb", "4i", 0.3134, 0, 0.9628], ["S", "4i", 0.1866, 0, 0.2354], ["S", "4i", 0.4608, 0, 0.2156]], "relaxed_in": "r²SCAN+rVV10", "starting_structure": "a calculated one from the Alexandria database"}, "values": {"r²SCAN_gap_without_the_coupling_eV": 1.62, "r²SCAN_gap_with_the_coupling_eV": 1.49, "valence_top_at": "near k = (0.04, 0.1, 0)", "conduction_bottom_at": "Γ", "valence_spin_splitting_meV": 0, "valence_spin_splitting_coefficient_α_eV_Å": 0, "conduction_spin_splitting_meV": 0, "conduction_spin_splitting_coefficient_α_eV_Å": 0}, "ground_state": {"method": "r²SCAN+rVV10", "program": "dft", "energy_above_hull_meV_per_atom": 8, "magnetic_order": "none"}, "notes_on_the_results": {"notes": ["Without the coupling, neither edge is a threefold level that lies clear of the other bands, so no split-off energy is given.", "The remaining notes are on the crystal's structure and ground state.", "Spin–orbit coupling narrows the gap in r²SCAN+rVV10 little, if at all. In our tests on such compounds of Pb, Bi or Po, that gap was typically 20 to 30% narrower than HSE06's, which may itself be too wide."]}, "run_times": {"this_property": ["r²SCAN single point, 2 runs (9 atoms): 9 s (36 k-points) and 13 s (135 k-points) on 4 vCPUs (Intel Xeon).", "r²SCAN single point with band energies (9 atoms, 36 k-points, bands at 86 k-points): 4 s on 16 vCPUs (AMD EPYC).", "r²SCAN single point with band energies, 2 runs (9 atoms, 36 k-points): 11 s (bands at 20 k-points) and 19 s (bands at 15 k-points) on 4 vCPUs (Intel Xeon).", "r²SCAN+SOC single point with band energies (9 atoms, 36 k-points, with a search for the band edges over many further k-points): 14 s on 16 vCPUs (Intel Xeon).", "Together these used 8.3 vCPU-minutes."]}}